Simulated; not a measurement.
{"formula": "AlSb", "space_group": "F-43m", "property": "an insulator's quasiparticle gap, as photoemission measures it", "method": {"name": "a repeat of G₀W₀, starting from the crystal as relaxed in r²SCAN+rVV10", "program": "VASP 6.6.1", "settings": {"start": "r²SCAN"}, "as_run": ["G₀W₀ was repeated only on a coarser k-mesh and with the smaller bases, with no estimate of the repeat's own error. The corrections for finer meshes and for the largest basis are our DFT code's in both results, and are unchecked."], "by_quantity": ["band gap, least direct gap: G₀W₀ from r²SCAN"], "the_first_calculation_in_general": "One step of many-body perturbation theory corrects a starting functional's band edges for screened exchange and correlation. Excitons, phonons and spin–orbit coupling, which usually lower absorption edges, are left out. Started from r²SCAN it averaged 0.1 eV above 24 simple solids' measured gaps, and started from HSE06 0.3, scattering by 0.2. From r²SCAN, shallow filled d levels left gaps too narrow, by 1.4 eV in CuCl and 0.5 in ZnO, probably partly because our basis is incomplete. Our DFT code calculates the quasiparticle levels. Our own scripts extrapolate them in plane waves and k-points, interpolate the corrections onto the crystal's denser bands, and for heavy atoms may estimate spin–orbit coupling from its effect in r²SCAN."}, "notes": ["VASP repeated G₀W₀ from r²SCAN on the ground state's structure, with its own PAW files, on 128 k-points. VASP also repeated the runs that extrapolate the basis, up to a cutoff of 400 eV in the screening, on a coarse mesh. The corrections for finer meshes and higher cutoffs are our DFT code's."], "caution": "Some of these results are doubtful; see the notes after them.", "values": {"band_gap_by_G₀W₀_from_r²SCAN_in_eV": 2.02, "least_direct_gap_by_G₀W₀_from_r²SCAN_in_eV": 2.6, "excess_of_the_least_direct_gap_over_the_band_gap_by_G₀W₀_from_r²SCAN_in_eV": 0.58}, "structure": {"cell": {"a": 6.159}, "sites": [["Al", "4a", 0, 0, 0], ["Sb", "4c", 0.25, 0.25, 0.25]], "relaxed_in": "r²SCAN+rVV10", "starting_structure": "a measured one from the Crystallography Open Database"}, "notes_on_the_results": {"notes": ["Band gap by G₀W₀: 2.02 eV with VASP's runs in place of those of our DFT code, against 1.99 from our DFT code alone. The least direct gap is 2.60 eV, against 2.52.", "G₀W₀ was repeated only on a coarser k-mesh and with the smaller bases, with no estimate of the repeat's own error. The corrections for finer meshes and for the largest basis are our DFT code's in both results, and are unchecked."]}, "run_times": {"this_calculation": ["VASP, G₀W₀@r²SCAN quasiparticle energies with their ground state, 4 runs (2 atoms): from 35 s (2×2×2 k-mesh, 144 bands, 100 eV screening cutoff) to 4.0 min (128 k-points, 144 bands, 100 eV screening cutoff) on 16 vCPUs, summing to 9.2 min."]}}